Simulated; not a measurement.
{"formula": "Zr2Sn", "space_group": "P4/nmm", "property": "orbital make-up of the electronic states", "method": {"name": "r²SCAN, with Löwdin's projections of the states", "program": "our DFT code", "known_error": "In our tests on 61 crystals, our DFT code and VASP agreed within 0.05 eV on a centre and 1 point on a share nine times in ten, but another choice of orbitals often changes a share by 10 to 60% of itself, and typically moves a centre by 0.1 eV, or by 0.3 for an early metal's d and 0.7 for a metal's p."}, "notes": ["Our DFT code projects the states on free atoms' orbitals, made orthogonal by Löwdin's method, and our own script averages over energy, so counts and shares are approximate.", "A shell's centre is the mean energy of the middle 80% of its filled states, over all its element's atoms, and its marks are the means around their 10% and 90% points. Its count includes its share of the bonds, so a formally empty shell has one too.", "Energies are from the Fermi level, and states are counted down to −17 eV. A shell may have gaps between its marks, so its centre is a mean and needn't be a level. Weight in a distant band can pull a mark far out, and the centre too.", "Densities of states are of both spins, and are converged to about 5%, except beside narrow peaks and in dips. Those at the Fermi level are averaged over about 0.1 eV, so beside a steep edge they take in its tail.", "The rest of the states lies in shells that aren't named, such as most elements' outer s, or in no orbital, as between the atoms. Most metals' empty p shells aren't projected on, so their neighbours' counts and shares take in part of that weight.", "These states are calculated without spin–orbit coupling, which would split Sn 5p."], "caution": "The crystal's structure or ground state is in some doubt; see the notes after the results.", "structure": {"origin_choice": 2, "cell": {"a": 4.138, "c": 8.074}, "sites": [["Zr", "2a", 0.75, 0.25, 0], ["Zr", "2c", 0.25, 0.25, 0.3573], ["Sn", "2c", 0.25, 0.25, 0.7233]], "relaxed_in": "r²SCAN", "starting_structure": "a calculated one from the Alexandria database"}, "values": {"filled_shells": {"Zr 4d": {"electrons_per_atom": 3.1, "centre_eV": -1.53, "lower_mark_eV": -4.3, "upper_mark_eV": -0.3}, "Sn 5s": {"electrons_per_atom": 1.3, "centre_eV": -7.85, "lower_mark_eV": -8.6, "upper_mark_eV": -6.1}, "Sn 5p": {"electrons_per_atom": 3.1, "centre_eV": -2.57, "lower_mark_eV": -4.0, "upper_mark_eV": -1.2}}, "states_at_the_fermi_level_per_eV_per_atom": 0.6, "mean_states_per_eV_per_atom_in_ranges_from_the_fermi_level": {"−1.5 to 0 eV": 0.93, "−0.3 to 0 eV": 0.74, "0 to 0.3 eV": 0.65, "0 to 1.5 eV": 0.67}, "shares_at_the_fermi_level_percent": {"Zr 4d": 86, "Sn 5p": 7, "the rest": 6}, "states_at_the_fermi_level_per_eV_per_atom_of_its_element": {"Zr 4d": 0.77, "Sn 5s": 0.006, "Sn 5p": 0.13}}, "ground_state": {"method": "r²SCAN", "program": "our DFT code", "energy_above_hull_meV_per_atom": 43, "magnetic_order": "antiferromagnetic", "kind_of_order_is_decided_in_this_method": false}, "notes_on_the_results": {"notes": ["Within 1.5 eV of the Fermi level the density of states, per eV and atom and averaged over about 0.1 eV, is highest (1.73) at −1.05 eV. It stays above half of that from −1.28 to −0.88 eV. Within 1.5 eV of the Fermi level it is lowest (0.40) at −1.45 eV.", "The remaining notes are on the crystal's structure and ground state.", "Another structure of this formula, one built by analogy with a form of Ti₂Sn, in space group P6_3/mmc, lies 13 meV per atom below the crystal.", "The magnetic order is undecided, since the lowest states are too close to rank with confidence. Only some starts reach its moments, and DFT often gives such a metal moments that the real one lacks, so this one's may not be real.", "In its magnetic order, a distortion strains the crystal by up to 0.5% and shifts atoms by up to 0.01 Å, which is averaged out in the structure that is given."]}, "run_times": {"this_property": ["Our DFT code, r²SCAN single point with density of states, 2 runs (12 atoms, 225 k-points, 1,152-point k-mesh for the density of states, spin-polarised): 90 s to 1.7 min each on 16 vCPUs (Intel Xeon)."]}}